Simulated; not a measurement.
{"formula": "AgMnS2", "space_group": "C2/m", "property": "Bader charges", "method": {"name": "r²SCAN, with Bader's analysis of the density", "program": "our DFT code", "known_error": "In our tests on over 100 crystals, our DFT code's and VASP's mean charges of an element differed by 0.01 e in the median, and by about 0.3 e at most, in perchlorates, where our DFT code's match a calculation with all the electrons."}, "notes": ["A Bader charge is not an oxidation state: in a salt it's usually smaller, and in an alloy it also counts how the atoms share the space.", "Our own script averages the atoms' charges, and gives any maximum of the density on a bond between two like atoms of a non-metal or metalloid to those atoms.", "Electrons between the atoms, as in an electride, count as an atom's unless the density has a maximum there.", "The remaining notes are on the crystal's structure and ground state.", "Without a U, r²SCAN can turn an insulating sulfide or selenide with moments into a metal, as r²SCAN did GaV₄S₈ in our tests, though most such metals had no gap in HSE06 either.", "r²SCAN can give a metal moments that are too large, or that the real one lacks, and can choose the wrong order."], "caution": "The crystal's structure or ground state is in some doubt; see the notes after the results.", "values": {"mean_charges_e": {"Ag": 0.37, "Mn": 1.35, "S": -0.86}, "mean_basin_volumes_Å3": {"Ag": 23.6, "Mn": 9.9, "S": 22.6}}, "structure": {"cell": {"a": 5.976, "b": 3.658, "c": 7.672, "beta": 110.24}, "sites": [["Ag", "2a", 0, 0, 0], ["Mn", "2c", 0, 0, 0.5], ["S", "4i", 0.2463, 0, 0.3174]], "relaxed_in": "r²SCAN", "starting_structure": "a calculated one from the Alexandria database"}, "ground_state": {"method": "r²SCAN", "program": "our DFT code", "energy_above_hull_meV_per_atom": 28, "magnetic_order": "antiferromagnetic"}, "notes_on_the_results": {"notes": ["The remaining notes are on the crystal's structure and ground state.", "The crystal's relaxation began in space group R-3m with 4 atoms in the primitive cell, and didn't keep that symmetry.", "The pattern of the opposed spins is in doubt, since the order that was lowest in rougher runs seems to lack a change of structure by which the ground state gained.", "Against the structure on which the magnetic orders were first compared, the lowest one's relaxation strains the crystal by up to 11.9% and shifts atoms by up to 0.22 Å."]}, "run_times": {"this_property": ["Our DFT code, r²SCAN single point with Bader charges (8 atoms, 1,600 k-points, spin-polarised): 2.2 min on 16 vCPUs (Intel Xeon)."]}}